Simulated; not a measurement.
{"formula": "Ba2Ir4Si5", "space_group": "Cmcm", "property": "Mössbauer parameters", "of": {"nucleus": "193Ir"}, "method": {"name": "r²SCAN", "program": "dft", "known_error": "These runs use's own PAW data, which differ from the ground state's."}, "notes": ["Spin–orbit coupling is left out, which can move the gradients at and beside Ir. In our tests it moved some heavy elements' by next to nothing, and Bi's in Bi₂Se₃ by over half.", "The line was fitted to shifts from −2.26 to +0.26 mm/s, so one outside that range may be further off.", "The remaining notes are on the crystal's structure and ground state.", "In an intermetallic compound, boride, carbide or silicide of a transition metal, the gap in r²SCAN can be too wide as well as too narrow."], "structure": {"cell": {"a": 11.123, "b": 6.621, "c": 11.364}, "sites": [["Ba", "8e", 0.2033, 0, 0], ["Ir", "8f", 0, 0.3038, 0.1328], ["Ir", "8g", 0.1232, 0.649, 0.25], ["Si", "4c", 0, 0.975, 0.25], ["Si", "8f", 0, 0.3457, 0.5725], ["Si", "8g", 0.1881, 0.2975, 0.25]], "relaxed_in": "r²SCAN", "starting_structure": "a guess, made by putting other elements into another crystal's structure, and relaxing or resizing it with learned potentials"}, "values": {"sites": {"Ir1": {"isomer_shift_mm_per_s": 0.15, "quadrupole_splitting_mm_per_s": -3.24, "Vzz_1e21_V_per_m2": -20.6, "asymmetry": 0.33, "Vzz_axis": "along c (towards a neighbouring Si)"}, "Ir2": {"isomer_shift_mm_per_s": 0.29, "quadrupole_splitting_mm_per_s": -3.45, "Vzz_1e21_V_per_m2": -21.7, "asymmetry": 0.44, "Vzz_axis": "along a"}}, "mean_isomer_shift_mm_per_s": 0.22}, "ground_state": {"method": "r²SCAN", "program": "dft", "energy_above_hull_meV_per_atom": 42, "magnetic_order": "none"}, "notes_on_the_results": {"notes": ["The parameters are for atoms at rest. Velocities are for the γ ray of 73 keV. The splitting has the sign of eQVzz, for the ground level's tabulated quadrupole moment Q of +751 mb (Stone, IAEA, INDC(NDS)-0833, 2021). A site's number counts its element's sites in the structure's order.", "By Löwdin's projections in the DFT code, Ir1's d orbitals hold 8.06 electrons, and dxy + dx²−y² − (dxz + dyz)/2 − dz² is +0.03, with z along the axis of Vzz; Ir2's d orbitals hold 8.05 electrons, and dxy + dx²−y² − (dxz + dyz)/2 − dz² is −0.04, with z along the axis of Vzz. These counts move charge from anions to cations, so they compare only between sites with like neighbours, and to about 0.03 electron. A positive imbalance makes Vzz more positive, but uneven p orbitals, which aren't counted, often outweigh it.", "The isomer shift is against Ir metal, from the density at the nucleus by a straight line that is fitted to the measured shifts of 7 sites. So few sites make the known error itself unsure, and five of them are complex ions, which we calculated in salts of our own choice."]}, "run_times": {"this_property": ["r²SCAN single point with electric field gradients (22 atoms, 108 k-points): 84 s on 4 vCPUs (Intel Xeon).", "r²SCAN single point (22 atoms, 108 k-points): 15 s on 16 vCPUs (AMD EPYC).", "Together these used 9.6 vCPU-minutes."]}}